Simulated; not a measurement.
{"step": "CH3CN* → CH3C* + N*", "face": "NiAl(110)", "about": "Part of a network of reactions for the thermal atomic layer deposition of NiAl on itself. The slab was cut from the crystal at rev-vdW-DF2's lattice (a = 2.881 Å), and is 6.2 Å thick, with its lowest 50% of atoms held and Al and Ni outermost. In rev-vdW-DF2 it had the lowest surface energy of 8 endings of 5 low-index faces that aren't polar, each in its smallest cell, at chemical potentials midway between those of the film's equilibria with its two neighbouring solids. In rev-vdW-DF2's tests of this slab with Cl, CO and an adatom, a finer k-mesh than the energies' moved an energy of adsorption by up to 0.02 eV (1.2%), a wider cell (where the site was the same) by 0.01 eV (1.1%), and more held layers by 0.04 eV (2.9%), where the percentages are of those energies' mean size.", "method": "Plane-wave PAW DFT in our DFT code. rev-vdW-DF2 made the structures and vibrations, from starts that learned potentials proposed, and r²SCAN+rVV10, optB88-vdW and RPBE are single points on those structures. optB88-vdW is close kin to rev-vdW-DF2, so their agreement shows little, and RPBE has no dispersion, so it binds large fragments too weakly. A star marks what is adsorbed. Each fragment is alone in its cell on a clean face, where a film that grows is crowded and rough. Energies are electronic, with no zero-point energy unless they say so. The slab is Al32Ni32, with its lowest 32 atoms held, in a cell of 0.94 nm² by 22.5 Å, with a dipole correction. Its k-mesh is 2×2 shifted for structures and 3×3 for energies, which are extrapolated from a Gaussian smearing of 0.2 eV. Each energy had a search for lower electronic states. rev-vdW-DF2's also tested for a magnet, and the other methods have spin only where it found one. Wavenumbers are with the slab held still, so by the reduced mass the stretch of a bond to one of its atoms is too low, by up to about half where that atom is much the lighter. Reactants and products are each at their lowest found, and apart, from runs that aren't among those timed here. Free molecules and solids were relaxed in rev-vdW-DF2 too, in cells and meshes of their own, and each method has one cutoff for them and the slab. Atoms count as bonded within 1.22 times the sum of their covalent radii plus 0.1 Å, and hollows of different stacking aren't told apart.", "search": "The learned potential PET-MAD began 18 scans and 40 guesses with the bonds half made, and refined the lowest, which it also tried at 24 other places. Another learned potential climbed from 32 copies of the lowest tops. DFT tried 2 of the lowest paths, and a lower one may exist. Moves between sites and conformers are taken to be faster than the step. One calculator jumped between all these structures, which is the likely cause of any warning on its trajectory's energy.", "known_errors": ["Against 15 barriers of small molecules on Ru, Rh, Ir and NiAl, derived from measurements (three are those of functionals that match molecular beams, one of them RPBE), the mean absolute error was 0.41 eV (46% of the mean size) in rev-vdW-DF2, 0.50 (55%) in r²SCAN+rVV10, 0.35 (39%) in optB88-vdW and 0.16 (18%) in RPBE. On average rev-vdW-DF2 put the 7 from the gas 0.56 eV (77%) too low, the 5 splittings on the surface 0.29 eV (31%) too low and the 3 recombinations 0.28 eV (22%) too high. In rev-vdW-DF2, 29 differences between them of over 0.2 eV (0.87 on average) were 58% off, and 86% had the right sign. So rev-vdW-DF2 missed our pass mark (0.2 eV and 25%, with differences under 50% off and 85% right in sign). RPBE met it. Trends between faces are barely tested. No measured case had a halogen, a precursor or a large ligand, or was on Mo or a silicide.", "A random 162 steps were searched again on PET-MAD alone, about three times as hard and from another seed. In rev-vdW-DF2 its top was over 0.1 eV lower (about 14% of a typical barrier) in 24, and that much higher in 11. Only 10 of the lower ones were converged saddles that lead to the products, and those were at most 0.5 eV lower.", "As a test of the program alone, VASP made r²SCAN+rVV10 single points on the same structures for 1099 steps of smaller fragments without spin. Its barriers differed from our DFT code's by a mean 0.004 eV (0.6% of their mean size), and by at most 0.03."], "outcome": "The top is a saddle that was converged on DFT's forces, with a negative curvature along its mode. DFT relaxations from its two sides gave the structures before and after it. Those could stop at 0.05 eV/Å, so either may be a shelf and no true minimum.", "top_above_the_reactants_eV": {"rev-vdW-DF2": 1.52, "r²SCAN+rVV10": 1.66, "optB88-vdW": 1.47, "RPBE": 1.56, "range": "0.19 eV, 12% of their mean size (0.19 eV without RPBE)"}, "top_above_the_free_molecule_eV": {"rev-vdW-DF2": 0.4, "r²SCAN+rVV10": 0.28, "optB88-vdW": 0.4, "RPBE": 1.43, "range": "1.15 eV, 183% of their mean size (0.12 eV without RPBE)", "signs": "agree"}, "reaction_energy_eV": {"rev-vdW-DF2": 0.23, "r²SCAN+rVV10": 0.23, "optB88-vdW": 0.18, "RPBE": 0.32, "range": "0.14 eV, 58% of their mean size (0.05 eV without RPBE)", "signs": "agree"}, "rates": {"about": "By transition-state theory, at kT/h over the highest in free energy of the top and the two sides, with no tunnelling, diffusion or count of equivalent paths. Where two fragments meet, a constant is per site, and is to be multiplied by both coverages. The adsorbate's atoms vibrate harmonically on a rigid slab, with imaginary modes and those under 50 cm⁻¹ raised to that, which understates the entropy of what is loosely bound.", "°C": [200, 300, 400], "forward": {"rev-vdW-DF2_zero_point_change_to_the_top_eV": -0.06, "rev-vdW-DF2_prefactor_over_the_top_at_300_°C_per_s": "2.2e+12", "log10_rate_constant_per_s": {"rev-vdW-DF2": [-3.3, -0.5, 1.4], "r²SCAN+rVV10": [-4.8, -1.8, 0.4], "optB88-vdW": [-2.8, -0.1, 1.8], "RPBE": [-3.7, -0.9, 1.1], "range": [2.0, 1.7, 1.4], "range_without_RPBE": [2.0, 1.7, 1.4]}}, "backward": {"rev-vdW-DF2_zero_point_change_to_the_top_eV": -0.01, "rev-vdW-DF2_prefactor_over_the_top_at_300_°C_per_s": "1.9e+12", "log10_rate_constant_per_s": {"rev-vdW-DF2": [-1.4, 1.0, 2.7], "r²SCAN+rVV10": [-2.9, -0.2, 1.6], "optB88-vdW": [-1.4, 1.0, 2.7], "RPBE": [-0.8, 1.5, 3.1], "range": [2.1, 1.7, 1.5], "range_without_RPBE": [1.5, 1.2, 1.1]}}, "from_the_gas": {"about": "Of an ideal gas that is trapped at every collision, and then either leaves or takes this step, on 15 sites a nm².", "collisions_per_site_and_s_at_10_Pa": [13000.0, 11000.0, 11000.0], "log10_chance_per_collision": {"rev-vdW-DF2": [-8.7, -7.9, -7.3], "r²SCAN+rVV10": [-7.4, -6.8, -6.4], "optB88-vdW": [-8.7, -7.9, -7.3], "RPBE": [-19.6, -16.9, -14.9], "range": [12.2, 10.1, 8.5], "range_without_RPBE": [1.3, 1.1, 0.9]}}}, "in_rev-vdW-DF2": {"apart": {"CH3CN*": "C to 1 Al and 2 Ni; N to 1 Al and 2 Ni", "CH3C*": "C to 2 Al and 2 Ni", "N*": "N to 3 Al and 2 Ni"}, "along_the_path": {"before": {"eV_against_the_top_on_the_structures_mesh": -1.08, "parting_C5–N6_Å": 1.35, "bonded": "C to 1 Al and 2 Ni; N to 2 Al and 1 Ni"}, "top": {"eV_against_the_top_on_the_structures_mesh": 0.0, "parting_C5–N6_Å": 2.02, "bonded": "C to 2 Al and 2 Ni; N to 2 Al and 1 Ni"}, "after": {"eV_against_the_top_on_the_structures_mesh": -0.73, "parting_C5–N6_Å": 2.86, "bonded": "C to 2 Al and 2 Ni; N to 2 Al and 3 Ni"}}, "at_the_top": {"bonds_to_the_slab_Å": {"C5–Ni(s)": [1.91, 1.96], "C5–Al(s)": [2.25, 2.41], "N6–Al(s)": [1.86, 1.88], "N6–Ni(s)": [1.91]}, "own_bonds_Å": {"C1–H2": 1.1, "C1–H3": 1.1, "C1–H4": 1.1, "C1–C5": 1.51}, "bader_charge_e": -2.27, "bader_charges_e": {"C1": 0.05, "H2": 0.02, "H3": 0.02, "H4": 0.01, "C5": -0.73, "N6": -1.64}, "work_function_eV": {"clean": 4.89, "with_it": 4.67}, "d_band_centre_of_the_bonded_atoms_when_clean_eV": -1.53, "largest_move_of_a_slab_atom_Å": 0.31, "wavenumbers_cm-1": "342i 143 169 191 306 384 433 474 544 955 982 1039 1340 1396 1412 2913 2970 2994", "structure_Å": "C1 0.00 0.00 2.59; H2 0.50 -0.86 3.06; H3 0.42 0.92 3.03; H4 -1.07 -0.07 2.85; C5 0.14 -0.02 1.09; N6 2.15 0.24 1.00; Al(s) -1.47 1.10 0.00; Al(s) 1.89 -1.36 0.10; Ni(s) 0.97 1.35 -0.03; Ni(s) -0.61 -1.35 -0.06; Al(s) 3.56 1.10 0.11"}}, "notes": ["No barrier was sought between the gas and its adsorbed state."], "run_times": ["a search for a fragment's poses with the learned potential PET-MAD (70 atoms): 599 s on 16 vCPUs (Intel Xeon).", "a search for a step's saddles with the learned potential PET-MAD (70 atoms): 326 s on 16 vCPUs (AMD EPYC).", "rev-vdW-DF2 search for a saddle and its ends in our DFT code, with the learned potential PET-MAD choosing the steps (70 atoms): 837 s on 16 vCPUs (Intel Xeon).", "rev-vdW-DF2 relaxation of a slab in our DFT code (64 atoms): 23 s on 16 vCPUs (AMD EPYC).", "rev-vdW-DF2 single point on a slab in our DFT code, with a search for lower electronic states, 3 runs (64 to 70 atoms): 11 to 218 s each on 16 vCPUs (AMD EPYC, Intel Xeon).", "r²SCAN+rVV10 single point on a slab in our DFT code, with a search for lower electronic states, 2 runs (64 to 70 atoms): 71 to 84 s each on 16 vCPUs (AMD EPYC).", "optB88-vdW single point on a slab in our DFT code, with a search for lower electronic states, 2 runs (64 to 70 atoms): 18 to 45 s each on 16 vCPUs (AMD EPYC, Intel Xeon).", "RPBE single point on a slab in our DFT code, with a search for lower electronic states, 2 runs (64 to 70 atoms): 17 to 188 s each on 16 vCPUs (AMD EPYC, Intel Xeon).", "searches for saddles and their ends with a learned potential, and not DFT (70 atoms): 6 s on one shared H100.", "rev-vdW-DF2 force constants of an adsorbate by finite differences in our DFT code (70 atoms): 347 s on 16 vCPUs (AMD EPYC)."]}